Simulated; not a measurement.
{"formula": "Cu2P3O9", "space_group": "C2/m", "property": "relaxed structure and formation energy", "method": {"name": "r²SCAN+U (U = 3 eV on Cu)", "program": "dft", "known_error": "On oxides, oxysalts and halides of mono- and divalent Cu in our tests, each left out of the fit of its elements' energies, it missed measured formation enthalpies by 0.02 eV per atom on average. Its competing phases and elements may have used any of our builds. Put on one zero, their energies agreed within 0.13 meV per atom in nine of ten, but about one magnetic run in fifty ended in another state."}, "notes": ["A learned potential took the relaxation's first steps, and DFT finished it. No distortion of lower symmetry was looked for, except any that an order of spins or orbitals brings, so the crystal may be unstable against one.", "The hull is built from a list of measured and predicted phases of these elements, in the same method. Most of those were relaxed by a learned potential and then loosely by DFT, which in a few left the potential's cell as it was.", "The energies of the metals with a U, and of O₂, F₂ and Cl₂, each have a shift that is fitted to measured formation enthalpies.", "The states at the Fermi level are averaged over about 0.1 eV.", "A label such as Cu1 counts that element's sites, in the structure's order.", "The formation energy is relative to Cu's fitted energy, black P (measured enthalpies usually start from red P or else from white P, which lies higher) and O₂'s fitted energy.", "Our list of phases has no other structure of this formula, so none was compared.", "r²SCAN+U can choose the wrong magnetic order, or give one to a crystal that really has none.", "With a U, an order of the d orbitals can distort a crystal far more than it really does."], "caution": "Some of these results are doubtful; see the notes after them.", "structure": {"cell": {"a": 6.552, "b": 10.905, "c": 9.536, "beta": 96.39}, "sites": [["Cu", "4g", 0, 0.1454, 0], ["Cu", "4h", 0, 0.155, 0.5], ["P", "4i", 0.2448, 0, 0.753], ["P", "8j", 0.1305, 0.3665, 0.7459], ["O", "4i", 0.1105, 0, 0.8689], ["O", "4i", 0.1379, 0, 0.6035], ["O", "4i", 0.3047, 0, 0.3039], ["O", "8j", 0.1037, 0.3868, 0.2271], ["O", "8j", 0.1448, 0.2835, 0.6241], ["O", "8j", 0.2408, 0.3331, 0.8858]], "relaxed_in": "r²SCAN+U (U = 3 eV on Cu)", "before_relaxation": {"source": "a calculated one from the Alexandria database", "space_group": "P6_3/mcm", "cell": {"a": 6.394, "c": 9.543}, "sites": [["Cu", "4d", "1/3", "2/3", 0], ["P", "6g", 0.2677, 0, 0.25], ["O", "6g", 0.7737, 0, 0.25], ["O", "12k", 0.3864, 0, 0.1131]]}}, "values": {"formation_energy_eV_per_atom": -1.942, "energy_above_hull_meV_per_atom": 64, "band_gap_eV": 0.0, "states_at_fermi_level_per_eV_per_atom": 0.29, "unenhanced_sommerfeld_coefficient_mJ_per_K2_per_mol_of_atoms": 0.68, "density_g_per_cm3": 3.57, "volume_Å3_per_atom": 12.09, "magnetic_order": "ferromagnetic", "kind_of_order_is_decided_in_this_method": false, "net_moment_μB_per_formula_unit": 1.0, "dimensions_of_bonding": 3, "is_polar": false, "nearest_neighbours_Å": {"P–O": 1.48, "Cu–O": 1.93}, "neighbours": {"Cu1": "4 O (2 at 1.93 and 2 at 2.19 Å, the nearest two 166° apart) [CuO₄, with angles of 87, 95 and 166°; 2 more O at 2.87 Å]", "Cu2": "6 O (2 at 2.00, 2 at 2.11 and 2 at 2.81 Å) [CuO₄ square, angles 73 to 98°; 2 more O at 3.34 Å]", "P1 and P2": "4 O at 1.48 to 1.60 Å", "O1 and O2": "1 P at 1.49 to 1.52 Å and 2 Cu at 2.11 to 2.19 Å", "O3 and O4": "2 P at 1.58 to 1.60 Å (130 to 134° apart)", "O5": "1 P at 1.48 Å and 2 Cu at 2.00 and 2.81 Å", "O6": "1 P at 1.49 Å and 1 Cu at 1.93 Å (P–O–Cu 142°)"}, "shortest_distances_of_other_pairs_Å": {"Cu–Cu": 3.17}, "lowest_mixture_of_other_formulas": [{"formula": "CuP2O6", "space_group": "C2/c", "share_of_atoms": 0.964, "formation_energy_eV_per_atom": -2.081, "structure_is_from": "the Materials Project"}, {"formula": "Cu", "share_of_atoms": 0.036}], "energy_above_that_mixture_meV_per_atom": 64}, "notes_on_the_results": {"notes": ["The crystal's relaxation moved far from the starting structure.", "The crystal's relaxation began in space group P6_3/mcm with 28 atoms in the primitive cell, and didn't keep that symmetry.", "Through its 4 O, Cu1 shares an edge with 1 Cu, and corners with 4 P. Through its 6 O, Cu2 shares edges with 3 Cu, and corners with 6 P. Through its 4 O, P1 shares corners with 4 Cu and 2 P (P–O–P 134°). Through its 4 O, P2 shares corners with 3 Cu and 2 P (P–O–P 130 to 134°).", "The lowest calculated mixture of competing phases rests on the fitted energy of Cu, with which that metal's compounds are usually off by 0.1 eV for each of its atoms, and seldom by over 0.3. Alloys and other metal-rich compounds of Cu are left out in r²SCAN+U, and one of them might lower the mixture.", "The magnetic order is undecided, since the lowest states are too close to rank with confidence.", "Occupations of the d shells' natural orbitals, out of 1 for each spin, with U = 3 eV on Cu: Cu2, majority 1.00 × 3, 0.99 × 2 and minority 1.00 × 3, 0.98, 0.58; Cu1, majority 1.00 × 4, 0.98 and minority 1.00 × 3, 0.99, 0.61.", "The electrons with a U may settle in several states, and this is the lowest that a search found in this cell. The orbitals with a U have less symmetry than the starting structure, and the atoms were free to follow.", "Any gap is under 0.05 eV. Its Fermi level lies about 0.2 eV above a gap of about 1.5 eV, with 2 electrons between them for every 28 atoms, and about 0.3 eV below a gap of about 2.2 eV, with 2 holes between them for every 28 atoms.", "The crystal comes out as a metal with its U, which suits insulators: a U favours moments, and an order of charges or orbitals that would open a gap can be missed."]}, "run_times": {"relaxation_and_ground_state": ["The learned potential PET-MAD, first guess at the structure, which DFT may not use (28 atoms): 14 s on 4 vCPUs (AMD EPYC).", "r²SCAN+U single point (28 atoms, 48 k-points, spin-polarised): 35 s on 4 vCPUs (AMD EPYC).", "r²SCAN+U search for the lowest filling of the orbitals, 3 runs (28 atoms, spin-polarised, light settings): from 31 s to 5.9 min (both of those: 12 k-points) on 4 vCPUs (AMD EPYC), summing to 12 min.", "r²SCAN+U single point, 9 runs (28 atoms, spin-polarised): from 21 s (18 k-points, light settings) to 2.0 min (48 k-points) on 4 vCPUs (AMD EPYC), summing to 6.7 min.", "r²SCAN+U single point, 34 runs: from 10 s (28 atoms, 81 k-points, light settings) to 2.7 min (56 atoms, 144 k-points, spin-polarised) on 16 vCPUs (AMD EPYC), summing to 20 min.", "r²SCAN+U relaxation, 3 runs (28 atoms, spin-polarised): from 25 s (120 k-points, 2 steps) to 81 s (144 k-points, 11 steps) on 16 vCPUs (AMD EPYC), summing to 3.1 min.", "r²SCAN+U single point with band energies, 2 runs (28 atoms, 288 k-points, spin-polarised): 47 s (bands at 20 k-points) and 84 s (bands at 203 k-points) on 16 vCPUs (AMD EPYC).", "Together these used 8.0 vCPU-hours."]}}